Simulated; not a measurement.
{"formula": "MgRu2O6", "space_group": "P-31m", "property": "phonon spectrum", "method": {"name": "harmonic phonons by finite displacements in r²SCAN", "program": "The DFT code for the forces and phonopy 4.13 for the interpolation, with our own scripts for the force constants and sums", "known_error": "In our tests of r²SCAN on magnetic insulators, mostly with a U, the highest optical frequency at Γ, without any longitudinal shift, was typically 1% from the measured one and at worst 35% (17 crystals), and the entropy, which lacks the spins' part, up to 22% too low (4)."}, "notes": ["The force constants are from frozen waves at 4 distinct wavevectors, on a superlattice that is at least 8 Å across.", "The LO–TO splitting is from Born charges and ε∞ found by perturbation theory with PBEsol+U, on the crystal as relaxed in PBEsol+U, with a U of 3.5 eV on Ru, so the longitudinal modes and the highest frequency are less sure than the rest.", "The optical frequencies at Γ are without the shift of the longitudinal modes.", "On a superlattice under 10 Å across the displacements may be off by 5% or more, since it has few of the long waves on which they rest.", "The sums over the modes are given whether or not the crystal survives to each temperature, and leave out anharmonicity, thermal expansion and the spins' part.", "An instability between the calculated wavevectors could be missed, as could a weak one to a uniform strain.", "The Debye temperature is that of a Debye spectrum with the same mean frequency, and can lie far from the usual one, which rests on the sound waves.", "The dispersion's lines are in the reciprocal axes of the conventional cell, and run from Γ up to the wave that doubles the primitive cell. A point with * is interpolated, which is least sure for the lowest branches, and can make a real mode imaginary. At ζ = 0 the longitudinal modes have their shift for that direction. On a superlattice under 10 Å across, a low mode with * can be off by half or more, as one was in our test of HfVGe.", "The remaining notes are on the crystal's structure and ground state.", "r²SCAN can choose the wrong magnetic order, or give one to a crystal that really has none."], "caution": "The crystal's structure or ground state is in some doubt; see the notes after the results.", "values": {"has_imaginary_modes": false, "highest_frequency_cm-1": 681, "optical_frequencies_at_gamma_cm-1": [121, 201, 201, 243, 267, 267, 295, 295, 295, 304, 304, 394, 427, 453, 453, 537, 537, 562, 575, 575, 576, 576, 630, 644], "highest_longitudinal_frequency_at_gamma_cm-1": 658, "frequencies_at_zone_boundary_cm-1": {"A": [89, 89, 111, 133, 190, 190, 228, 228, 301, 301, 305, 315, 319, 319, 373, 430, 474, 474, 517, 517, 554, 554, 603, 603, 610, 637, 680], "M": [96, 120, 125, 146, 159, 180, 247, 255, 260, 266, 278, 282, 331, 349, 389, 433, 490, 499, 521, 538, 545, 553, 583, 615, 647, 647, 678], "L": [100, 107, 127, 140, 158, 180, 233, 240, 273, 281, 295, 311, 318, 318, 394, 442, 492, 495, 510, 518, 550, 586, 595, 606, 624, 634, 649]}, "dispersion_cm-1": {"(ζ, 0, 0)": {"ζ = 0": [0, 0, 0, 121, 201, 201, 243, 267, 267, 295, 295, 304, 304, 348, 394, 427, 453, 537, 537, 562, 573, 575, 576, 576, 630, 644, 658], "ζ = 1/4*": [55, 71, 118, 138, 180, 184, 243, 262, 262, 266, 289, 295, 324, 348, 394, 437, 460, 524, 527, 550, 553, 559, 585, 602, 639, 648, 667], "ζ = 1/2": [96, 120, 125, 146, 159, 180, 247, 255, 260, 266, 278, 282, 331, 349, 389, 433, 490, 499, 521, 538, 545, 553, 583, 615, 647, 647, 678]}, "(ζ, ζ, 0)": {"ζ = 0": [0, 0, 0, 121, 201, 201, 243, 267, 267, 295, 295, 304, 304, 348, 394, 427, 453, 537, 537, 562, 573, 575, 576, 576, 630, 644, 658], "ζ = 1/3*": [117, 117, 133, 133, 137, 197, 259, 264, 264, 266, 266, 283, 342, 342, 382, 422, 493, 493, 509, 541, 541, 560, 596, 596, 654, 654, 680], "ζ = 1/2": [96, 120, 125, 146, 159, 180, 247, 255, 260, 266, 278, 282, 331, 349, 389, 433, 490, 499, 521, 538, 545, 553, 583, 615, 647, 647, 678]}, "(0, 0, ζ)": {"ζ = 0": [0, 0, 0, 121, 201, 201, 267, 267, 269, 295, 295, 304, 304, 328, 394, 427, 453, 453, 537, 537, 575, 575, 576, 576, 630, 644, 644], "ζ = 1/4*": [60, 60, 92, 116, 196, 196, 247, 247, 285, 297, 297, 313, 313, 322, 385, 428, 462, 462, 529, 529, 560, 560, 594, 594, 615, 640, 667], "ζ = 1/2": [89, 89, 111, 133, 190, 190, 228, 228, 301, 301, 305, 315, 319, 319, 373, 430, 474, 474, 517, 517, 554, 554, 603, 603, 610, 637, 680]}}, "density_of_states": {"bin_width_cm-1": 40, "percent_of_modes": [0, 1, 7, 8, 6, 3, 10, 11, 6, 4, 3, 4, 7, 9, 8, 6, 8, 0]}, "mean_frequency_cm-1": 377, "mean_frequency_by_element_cm-1": {"Mg": 260, "Ru": 222, "O": 449}, "debye_temperature_of_the_mean_frequency_K": 724, "widest_gap_cm-1": 24, "branch_groups": [{"branches": 6, "range_cm-1": [0, 204], "kinetic_energy_percent": {"Ru": 73, "O": 22}}, {"branches": 8, "range_cm-1": [228, 354], "kinetic_energy_percent": {"O": 59, "Mg": 33}}, {"branches": 1, "range_cm-1": [371, 401], "kinetic_energy_percent": {"O": 96}}, {"branches": 12, "range_cm-1": [421, 681], "kinetic_energy_percent": {"O": 91}}], "zero_point_energy_meV_per_atom": 70.2, "vibrational_free_energy_meV_per_atom": {"50 K": 70, "100 K": 69, "200 K": 61, "298 K": 47, "600 K": -33, "1000 K": -194}, "vibrational_entropy_J_per_K_mol_atoms": {"50 K": 0.9, "100 K": 3.7, "200 K": 10.9, "298 K": 17.5, "600 K": 32.3, "1000 K": 44.4}, "isochoric_heat_capacity_J_per_K_mol_atoms": {"50 K": 2.2, "100 K": 6.7, "200 K": 14.3, "298 K": 18.6, "600 K": 23.0, "1000 K": 24.2}, "isochoric_specific_heat_at_298_K_J_per_g_K": 0.519, "mean_on_site_force_constant_N_per_m": {"Mg": 103, "Ru": 463, "O": 213}, "rms_displacement_along_one_axis_at_298_K_Å": {"Mg": 0.082, "Ru": 0.066, "O": 0.078}, "rms_displacement_along_one_axis_at_0_K_Å": {"Mg": 0.054, "Ru": 0.033, "O": 0.054}, "rms_displacement_by_axis_at_298_K_Å": {"Mg": {"c": 0.08, "perpendicular to c": 0.084}, "Ru": {"c": 0.07, "perpendicular to c": 0.064}, "O": {"c": 0.082, "perpendicular to c": 0.076}}}, "structure": {"cell": {"a": 5.033, "c": 4.483}, "sites": [["Mg", "1a", 0, 0, 0], ["Ru", "2d", "1/3", "2/3", 0.5], ["O", "6k", 0.3513, 0, 0.2651]], "relaxed_in": "r²SCAN", "starting_structure": "a guess, made by putting other elements into another crystal's structure, and relaxing or resizing it with learned potentials"}, "ground_state": {"method": "r²SCAN", "program": "dft", "energy_above_hull_meV_per_atom": 50, "magnetic_order": "antiferromagnetic"}, "notes_on_the_results": {"notes": ["The zone's boundary is listed only where a wave doubles the cell. The softest mode there has 73% of its kinetic energy on Ru and 27% on O, and moves the atoms mostly perpendicular to c. Ru moves furthest.", "The forces are those of its calculated antiferromagnetic order at 0 K.", "The remaining notes are on the crystal's structure and ground state.", "The crystal lies 50 meV per atom above another structure of this formula, one from OQMD in space group P4_2/mnm.", "Without a U, the gap in r²SCAN of a compound with moments on an open d shell can be several times too narrow.", "The ground state leaves out spin–orbit coupling, which is strong on Ru, and can change or remove the moments, and with them the order and any gap."]}, "run_times": {"this_property": ["r²SCAN single point, 29 runs (spin-polarised): from 11 s (18 atoms, 320 k-points) to 68 s (36 atoms, 160 k-points) on 16 vCPUs, summing to 23 min.", "PBEsol+U single point, 2 runs (18 atoms, spin-polarised): 7 s (48 k-points) and 16 s (320 k-points) on 4 vCPUs (AMD EPYC).", "PBEsol+U single point (18 atoms, 384 k-points, spin-polarised): 8 s on 16 vCPUs (AMD EPYC).", "PBEsol+U relaxation (18 atoms, 144 k-points, spin-polarised, 5 steps): 11 s on 16 vCPUs (AMD EPYC).", "PBEsol+U single point with band energies, 2 runs (18 atoms, 320 k-points, spin-polarised): 9 s (bands at 19 k-points) and 11 s (bands at 74 k-points) on 16 vCPUs (AMD EPYC).", "PBEsol+U DFPT permittivity and Born charges with their ground state (18 atoms, 144 k-points, further k-points of its own for the field's response, spin-polarised): 34 s on 16 vCPUs (AMD EPYC).", "phonopy, phonon spectrum and thermal properties from given force constants (9 atoms): 3 s on 4 vCPUs (Intel Xeon).", "phonopy, phonon density of states from given force constants (9 atoms): 3 s on 4 vCPUs (Intel Xeon).", "phonopy, phonon dispersion from given force constants (9 atoms): 1 s on 4 vCPUs (Intel Xeon).", "Together these used 6.6 vCPU-hours."]}}